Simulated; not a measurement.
{"formula": "La4FeSn8", "space_group": "Pmm2", "property": "orbital make-up of the electronic states", "method": {"name": "r²SCAN, with Löwdin's projections of the states", "program": "our DFT code", "known_error": "In our tests on 61 crystals, our DFT code and VASP agreed within 0.05 eV on a centre and 1 point on a share nine times in ten, but another choice of orbitals often changes a share by 10 to 60% of itself, and typically moves a centre by 0.1 eV, or by 0.3 for an early metal's d and 0.7 for a metal's p."}, "notes": ["Our DFT code projects the states on free atoms' orbitals, made orthogonal by Löwdin's method, and our own script averages over energy, so counts and shares are approximate.", "A shell's centre is the mean energy of the middle 80% of its filled states, over all its element's atoms, and its marks are the means around their 10% and 90% points. Its count includes its share of the bonds, so a formally empty shell has one too.", "Energies are from the Fermi level, and states are counted down to −12 eV, or −17 for La 5d, Sn 5s and Sn 5p. A shell may have gaps between its marks, so its centre is a mean and needn't be a level. Weight in a distant band can pull a mark far out, and the centre too.", "Densities of states are of both spins, and are converged to about 5%, except beside narrow peaks and in dips. Those at the Fermi level are averaged over about 0.1 eV, so beside a steep edge they take in its tail.", "The rest of the states lies in shells that aren't named, such as most elements' outer s, or in no orbital, as between the atoms. Most metals' empty p shells aren't projected on, so their neighbours' counts and shares take in part of that weight.", "The d shell of La is wide enough to take in part of the neighbours' states, so its weight in the filled states and at the Fermi level can be too high.", "The f shell of La is empty in the free atom, so its count is mixed in from other states, and its weight in the filled states and at the Fermi level depends much on the projection.", "These states are calculated without spin–orbit coupling, which would split Sn 5p.", "The remaining notes are on the crystal's structure and ground state.", "r²SCAN puts the magnetic metals Cr, Fe and Co too low in energy beside many of their compounds, so one that has been made can seem unstable, most of all where that element is among its competing phases.", "r²SCAN can give a metal moments that are too large, or that the real one lacks, and can choose the wrong order."], "values": {"filled_shells": {"La 5d": {"electrons_per_atom": 2.2, "centre_eV": -1.97, "lower_mark_eV": -6.8, "upper_mark_eV": -0.4}, "La 4f": {"electrons_per_atom": 0.1, "centre_eV": -1.34, "lower_mark_eV": -4.7, "upper_mark_eV": -0.2}, "Fe 3d": {"electrons_per_atom": 6.7, "centre_eV": -2.77, "lower_mark_eV": -4.1, "upper_mark_eV": -0.7}, "Sn 5s": {"electrons_per_atom": 1.4, "centre_eV": -7.07, "lower_mark_eV": -8.9, "upper_mark_eV": -3.6}, "Sn 5p": {"electrons_per_atom": 2.6, "centre_eV": -2.13, "lower_mark_eV": -5.8, "upper_mark_eV": -0.6}}, "states_at_the_fermi_level_per_eV_per_atom": 0.4, "mean_states_per_eV_per_atom_in_ranges_from_the_fermi_level": {"−1.5 to 0 eV": 0.79, "−0.3 to 0 eV": 0.46, "0 to 0.3 eV": 0.51, "0 to 1.5 eV": 0.56}, "shares_at_the_fermi_level_percent": {"Sn 5p": 40, "La 5d": 32, "Fe 3d": 16, "La 4f": 5, "Sn 5s": 4, "the rest": 3}, "states_at_the_fermi_level_per_eV_per_atom_of_its_element": {"La 5d": 0.42, "La 4f": 0.068, "Fe 3d": 0.84, "Sn 5s": 0.025, "Sn 5p": 0.26}}, "structure": {"cell": {"a": 4.504, "b": 4.633, "c": 17.727}, "sites": [["La", "1a", 0, 0, 0], ["La", "1b", 0, 0.5, 0.4984], ["La", "1c", 0.5, 0, 0.2067], ["La", "1d", 0.5, 0.5, 0.7074], ["Fe", "1a", 0, 0, 0.7918], ["Sn", "1a", 0, 0, 0.3559], ["Sn", "1a", 0, 0, 0.6467], ["Sn", "1b", 0, 0.5, 0.1595], ["Sn", "1b", 0, 0.5, 0.8605], ["Sn", "1c", 0.5, 0, 0.5387], ["Sn", "1c", 0.5, 0, 0.8624], ["Sn", "1d", 0.5, 0.5, 0.0512], ["Sn", "1d", 0.5, 0.5, 0.349]], "relaxed_in": "r²SCAN", "starting_structure": "a calculated one from the Alexandria database"}, "ground_state": {"method": "r²SCAN", "program": "our DFT code", "energy_above_hull_meV_per_atom": 39, "magnetic_order": "antiferromagnetic"}, "notes_on_the_results": {"notes": ["Within 1.5 eV of the Fermi level the density of states, per eV and atom and averaged over about 0.1 eV, is highest (1.09) at −1.25 eV. It stays above half of that from −2.33 to −0.23 eV, which reaches beyond those 1.5 eV. Within 1.5 eV of the Fermi level it is lowest (0.39) at −0.05 eV."]}, "run_times": {"this_property": ["Our DFT code, r²SCAN single point with density of states (26 atoms, 128 k-points, 896-point k-mesh for the density of states, spin-polarised): 11 min on 16 vCPUs (AMD EPYC)."]}}